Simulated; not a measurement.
{"formula": "Cu3Sn", "space_group": "Pmmn", "property": "core-level shift in X-ray photoemission", "of": {"line": "Cu 2p", "reference": "copper, in space group 225"}, "method": {"name": "r²SCAN without spin–orbit coupling, with a core electron lifted to the Fermi level on one atom in a supercell of 32 atoms, and the valence electrons relaxed (ΔSCF). Our own script subtracts the reference crystal's result", "program": "VASP 6.6.1", "known_error": "In our tests on 43 lines of metals it missed the measured shifts by 0.3 eV on average, and Pd's and Pt's in intermetallics were about 0.6 too high."}, "notes": ["The sites of Cu are numbered as the structure lists them, and a value without a site is the mean over its atoms.", "A positive shift is a higher binding energy than the reference's. The initial-state part is from the level's depth in the ground state, and the screening part is positive where the hole is screened less well than in the reference. Satellites, vibrations and surfaces are left out.", "The level's depth is from the crystal's own cell, and the screening part from two runs of the supercell with the same settings, with the hole and without. There the hole's atom is a species of its own, and the others may have softer PAW files.", "The reference was calculated at its measured structure.", "The remaining notes are on the crystal's structure and ground state.", "r²SCAN puts grey tin, the reference for Sn, about 0.1 eV per atom too far below white tin, the metal (against the real difference in Mehl et al., arXiv:2010.07168). So a metal's formation energy can be about 0.1 eV too high for each Sn atom, as our fit to measured intermetallics also finds, with a wide scatter. That changes its energy above the hull only where elemental Sn is a competing phase."], "caution": "The crystal's structure or ground state is in some doubt; see the notes after the results.", "values": {"binding_energy_from_the_fermi_level_eV": 933.19, "binding_energy_shift_eV": 0.49, "initial_state_part_eV": 0.31, "screening_part_eV": 0.18, "binding_energy_from_the_fermi_level_by_site_eV": {"Cu1": 933.18, "Cu2": 933.2}, "binding_energy_shift_by_site_eV": {"Cu1": 0.48, "Cu2": 0.5}, "initial_state_part_by_site_eV": {"Cu1": 0.28, "Cu2": 0.32}, "screening_part_by_site_eV": {"Cu1": 0.2, "Cu2": 0.17}, "counted_from": "the Fermi level", "reference_counted_from": "the Fermi level"}, "structure": {"origin_choice": 2, "cell": {"a": 4.288, "b": 5.46, "c": 4.792}, "sites": [["Cu", "2a", 0.25, 0.25, 0.201], ["Cu", "4e", 0.25, 0.503, 0.6553], ["Sn", "2b", 0.25, 0.75, 0.1578]], "relaxed_in": "r²SCAN", "starting_structure": "a calculated one from the Materials Project"}, "ground_state": {"method": "r²SCAN", "program": "our DFT code", "energy_above_hull_meV_per_atom": 32, "magnetic_order": "none"}, "notes_on_the_results": {"notes": ["The remaining notes are on the crystal's structure and ground state.", "Another structure of this formula, one from the Materials Project in space group P6_3/mmc, lies 5 meV per atom below the crystal."]}, "run_times": {"this_property": ["VASP, r²SCAN ground state with its core levels, 2 runs: 18 s (1 atom, 26×26×26 k-mesh) and 2.9 min (8 atoms, 784 k-points) on 16 vCPUs (AMD EPYC).", "VASP, r²SCAN ΔSCF core-level binding energy from a ground state and a core-hole run, 3 runs (4×4×4 k-mesh): from 3.9 min (27 atoms) to 9.2 min (32 atoms) on 16 vCPUs, summing to 22 min.", "Together these used 6.8 vCPU-hours.", "Its runs, timed or not, include those on its reference."]}}